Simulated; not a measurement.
{"formula": "ZnGa2Te2S2", "space_group": "P1", "property": "infrared spectrum", "method": {"name": "r²SCAN+rVV10, from the harmonic vibrations at Γ and the Born charges, with the response to a field in r²SCAN", "program": "dft", "known_error": "In our tests of r²SCAN on 200 measured infrared and Raman lines of 41 crystals, half of the frequencies were within 1.6% and nine in ten within 7%, soft ones worst, but no intensity was compared with a measurement."}, "notes": ["By symmetry, the optical modes are 18A, seen in both Raman and infrared spectra.", "Only a few kinds of bond are examined in naming a mode's motion, so it may also stretch others.", "The lines are at their harmonic, transverse frequencies. Stability away from Γ wasn't calculated. Intensities are areas, averaged over directions and for a mole of the formula as it's written. A relative one has the largest as 100. Only the main shares of the kinetic energy are given.", "The values leave out spin–orbit coupling.", "The remaining notes are on the crystal's structure and ground state.", "The gap in r²SCAN+rVV10 is typically 20 to 30% too narrow, by our tests."], "caution": "Some of these results are doubtful; see the notes after them.", "values": {"infrared_active_lines": 18, "strongest_line_cm-1": 317, "its_intensity_km_per_mol": 424, "total_intensity_km_per_mol": 1967, "highest_polar_longitudinal_frequency_cm-1": 362, "lines": [{"frequency_cm-1": 75, "symmetry": "A", "relative_intensity": 0, "raman_active": true, "kinetic_energy": "Te 61%, Ga 17%, Zn 17%"}, {"frequency_cm-1": 80, "symmetry": "A", "relative_intensity": 2, "raman_active": true, "kinetic_energy": "Te 49%, Ga 22%, Zn 21%"}, {"frequency_cm-1": 91, "symmetry": "A", "relative_intensity": 0, "raman_active": true, "kinetic_energy": "Zn 41%, Ga 25%, Te 24%"}, {"frequency_cm-1": 103, "symmetry": "A", "relative_intensity": 0, "raman_active": true, "kinetic_energy": "Te 40%, Ga 38%"}, {"frequency_cm-1": 104, "symmetry": "A", "relative_intensity": 0, "raman_active": true, "kinetic_energy": "Ga 41%, Te 36%"}, {"frequency_cm-1": 142, "symmetry": "A", "relative_intensity": 19, "raman_active": true, "kinetic_energy": "Ga 44%, S 37%"}, {"frequency_cm-1": 157, "symmetry": "A", "relative_intensity": 4, "raman_active": true, "kinetic_energy": "Te 35%, S 31%, Zn 26%"}, {"frequency_cm-1": 173, "symmetry": "A", "relative_intensity": 13, "raman_active": true, "kinetic_energy": "Te 47%, S 19%, Ga 18%"}, {"frequency_cm-1": 182, "symmetry": "A", "relative_intensity": 16, "raman_active": true, "kinetic_energy": "Zn 52%, Te 39%"}, {"frequency_cm-1": 191, "symmetry": "A", "relative_intensity": 7, "raman_active": true, "kinetic_energy": "Te 45%, Ga 44%"}, {"frequency_cm-1": 202, "symmetry": "A", "relative_intensity": 35, "raman_active": true, "kinetic_energy": "Ga 62%, Te 36%"}, {"frequency_cm-1": 219, "symmetry": "A", "relative_intensity": 12, "raman_active": true, "kinetic_energy": "Ga 70%, Te 25%"}, {"frequency_cm-1": 235, "symmetry": "A", "relative_intensity": 12, "raman_active": true, "kinetic_energy": "S 51%, Ga 32%"}, {"frequency_cm-1": 256, "symmetry": "A", "relative_intensity": 37, "raman_active": true, "kinetic_energy": "S 46%, Ga 28%, Zn 26%", "motion": "stretches Zn–S"}, {"frequency_cm-1": 304, "symmetry": "A", "relative_intensity": 87, "raman_active": true, "kinetic_energy": "S 80%, Ga 17%", "motion": "stretches Ga–S and Zn–S"}, {"frequency_cm-1": 317, "symmetry": "A", "relative_intensity": 100, "raman_active": true, "kinetic_energy": "S 79%, Ga 19%", "motion": "stretches Ga–S"}, {"frequency_cm-1": 327, "symmetry": "A", "relative_intensity": 43, "raman_active": true, "kinetic_energy": "S 84%", "motion": "stretches Ga–S"}, {"frequency_cm-1": 333, "symmetry": "A", "relative_intensity": 74, "raman_active": true, "kinetic_energy": "S 79%, Ga 20%", "motion": "stretches Ga–S"}]}, "structure": {"cell": {"a": 5.531, "b": 5.727, "c": 6.741, "alpha": 113.03, "beta": 113.61, "gamma": 90.2}, "sites": [["Zn", "1a", 0, 0, 0], ["Ga", "1a", 0.2795, 0.7742, 0.4919], ["Ga", "1a", 0.4944, 0.5486, 0.9857], ["Te", "1a", 0.092, 0.1563, 0.7146], ["Te", "1a", 0.864, 0.3994, 0.2704], ["S", "1a", 0.3802, 0.8897, 0.2371], ["S", "1a", 0.6279, 0.6567, 0.7453]], "relaxed_in": "r²SCAN+rVV10", "starting_structure": "a calculated one from the Open Quantum Materials Database"}, "ground_state": {"method": "r²SCAN+rVV10", "program": "dft", "energy_above_hull_meV_per_atom": 38, "magnetic_order": "none"}, "notes_on_the_results": {"notes": ["The second strongest line, at 304 cm⁻¹, is 87% as strong as the strongest, so a small error could make them change places.", "The Born charges, as means over directions and each element's atoms, are 2.06 for Zn, 2.64 for Ga, −1.34 for Te and −2.33 for S. A line's dipole needn't follow from the mean Born charges, since their principal values run from −1.93 to −0.35 for Te and from −3.06 to −1.34 for S."]}, "run_times": {"this_property": ["r²SCAN+rVV10 finite-difference Γ-point phonons with their ground state (7 atoms, 96 k-points): 2.6 min on 16 vCPUs (Intel Xeon).", "r²SCAN DFPT permittivity and Born charges with their ground state (7 atoms, 96 k-points, further k-points of its own for the field's response): 65 s on 16 vCPUs (Intel Xeon).", "Together these used 59 vCPU-minutes."]}}